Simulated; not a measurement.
{"formula": "Cd4As2I3", "space_group": "Pa-3", "property": "relaxed structure and ground state", "method": {"name": "MS2", "program": "VASP 6.6.1", "in_general": "The crystal is relaxed with density functional theory in VASP, a plane-wave PAW code, using MS2, a meta-GGA functional, with spin. DFT starts from a learned potential's guess (PET-MAD or PET-OMat) where that lies near the starting structure, and from the starting structure too where the guess goes far. A few collinear magnetic orders are tried wherever a moment survives, and the relaxation keeps the starting symmetry unless such an order lowers it. All this is at 0 K, for perfectly ordered crystals, without zero-point energy, spin–orbit coupling, a Hubbard U or long-range dispersion forces. VASP gives the energies, forces and stresses, and our own optimiser moves the atoms and the cell, with the stress corrected for the finite cutoff. In our tests, runs on one structure settled in states up to 0.17 eV per atom apart, and volumes were up to 8% too small.", "caveats": ["Spin–orbit coupling, which is left out, may narrow this gap. In our tests on 207 iodides, pooled over methods from PBE and r²SCAN to hybrids and G₀W₀, it took 0.2 eV off the gap in the median, and up to 0.5."]}, "values": {"volume_Å3_per_atom": 30.78, "density_g_per_cm3": 5.87, "formation_energy_eV_per_atom": -0.312, "band_gap_eV": 1.7, "least_direct_gap_eV": 1.72, "magnetic_order": "none"}, "structure": {"cell": {"a": 13.038}, "sites": [["Cd", "8c", 0.2188, 0.2188, 0.2188], ["Cd", "24d", 0.0006, 0.2438, 0.5342], ["As", "8c", 0.1049, 0.1049, 0.1049], ["As", "8c", 0.4467, 0.4467, 0.4467], ["I", "24d", 0.0624, 0.7408, 0.6867]], "relaxed_in": "MS2", "starting_structure": "a measured one from the Crystallography Open Database", "before_relaxation": {"space_group": "Pa-3", "cell": {"a": 12.993}, "sites": [["Cd", "8c", 0.2176, 0.2176, 0.2176], ["Cd", "24d", 0.0048, 0.2417, 0.5341], ["As", "8c", 0.1033, 0.1033, 0.1033], ["As", "8c", 0.4467, 0.4467, 0.4467], ["I", "24d", 0.0631, 0.7433, 0.6862]]}}, "measured": ["Measured at an unlisted temperature: a = 12.993 Å (Gallay et al., Acta Crystallographica B, 1975; COD 1001624). The relaxed volume is 1.0% larger. In the measured cell, the relaxed fractional coordinates put every atom within 0.07 Å of its measured place."], "notes_on_the_results": {"notes": ["Relaxed Cd₄As₂I₃: space group Pa-3, 72 atoms in the primitive cell, 30.78 Å³ per atom, 5.87 g/cm³", "Neighbours: Cd1 has 1 As at 2.57 Å and 3 I at 2.93 Å [CdAsI₃, with angles of 89 and 126°]. Cd2 has 2 As at 2.57 and 2.59 Å (148° apart) and 4 I at 3.00 to 3.73 Å. As1 has 4 Cd at 2.57 Å. As2 has 1 As at 2.41 Å and 3 Cd at 2.59 Å. I has 5 Cd at 2.93 to 3.73 Å. The shortest Cd–Cd distance is 3.76 Å.", "Formation energy: −0.312 eV per atom, from hcp Cd (space group P6_3/mmc), grey As (space group R-3m) and solid I₂ (space group Cmce).", "Magnetism: no moments survive from a start with parallel spins.", "Band gap (MS2): 1.70 eV, indirect, from a point near k = (0.39, 0.2, 0.05) to Γ. At their nearest, the two edges' k-points lie 0.21 Å⁻¹ apart. The least direct gap is 1.72 eV, at Γ. Spin–orbit coupling, which is left out, may narrow this gap. In our tests on 207 iodides, pooled over methods from PBE and r²SCAN to hybrids and G₀W₀, it took 0.2 eV off the gap in the median, and up to 0.5. Here k is in the reciprocal axes of the conventional cell."]}, "run_times": {"this_calculation": ["The learned potential PET-MAD, first guess at the structure, which DFT may not use (72 atoms): 12 s on 4 vCPUs (Intel Xeon).", "VASP, MS2 single point, 2 runs (72 atoms): 38 min (4 k-points, spin-polarised, light settings) and 41 min (3×3×3 k-mesh) on 16 vCPUs (AMD EPYC).", "The learned potential PET-OMat, finite-difference Hessian to precondition DFT's relaxation (72 atoms): 12 s on 4 vCPUs (Intel Xeon).", "VASP, MS2 relaxation (72 atoms, 4 k-points, 5 steps): 90 min on 16 vCPUs (Intel Xeon).", "VASP, MS2 single point with band energies, unfinished (72 atoms, 4 k-points): 6.0 h on 16 vCPUs (AMD EPYC).", "VASP, MS2 single point with band energies (72 atoms, 3×3×3 k-mesh, bands at 71 k-points): 3.3 h on 32 vCPUs (Intel Xeon).", "Together these used 246 vCPU-hours."]}}